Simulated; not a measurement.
{"formula": "SrCa2Ti2O7", "space_group": "I4/mmm", "property": "relaxed structure and formation energy", "method": {"name": "r²SCAN", "program": "dft", "known_error": "On oxides and halides in our tests, it missed measured formation enthalpies by 0.07 eV per atom and volumes by 1% on average. Its competing phases and elements may have used any of our builds. Put on one zero, their energies agreed within 0.13 meV per atom in nine of ten, but about one magnetic run in fifty ended in another state."}, "notes": ["The hull is built from a list of measured and predicted phases of these elements, in the same method. Most of those were relaxed by a learned potential and then loosely by DFT, which in a few left the potential's cell as it was.", "In our tests the cohesive energies of 22 transition metals missed by 0.4 eV per atom on average, and a compound carries its elements' errors in proportion.", "A label such as O1 counts that element's sites, in the structure's order.", "The formation energy is relative to fcc Sr (ferromagnetic in r²SCAN, unlike the real metal; the moments lower that metal by about 8 meV per Sr atom), fcc Ca, ω-Ti (lower in r²SCAN than its usual form) and O₂ molecules.", "Our list of phases has no other structure of this formula, so none was compared.", "The gap in r²SCAN is typically 20 to 30% too narrow, by our tests."], "caution": "Some of these results are doubtful; see the notes after them.", "structure": {"cell": {"a": 3.869, "c": 19.597}, "sites": [["Sr", "2a", 0, 0, 0], ["Ca", "4e", 0, 0, 0.1854], ["Ti", "4e", 0, 0, 0.3975], ["O", "2b", 0, 0, 0.5], ["O", "4e", 0, 0, 0.2998], ["O", "8g", 0, 0.5, 0.1013]], "relaxed_in": "r²SCAN", "before_relaxation": {"source": "a calculated one, made by putting other elements into a structure from the Materials Project or the Crystallography Open Database and relaxing it with the learned potential PET-OMat", "space_group": "I4/mmm", "cell": {"a": 3.909, "c": 19.732}, "sites": [["Sr", "2a", 0, 0, 0], ["Ca", "4e", 0, 0, 0.1854], ["Ti", "4e", 0, 0, 0.3972], ["O", "2b", 0, 0, 0.5], ["O", "4e", 0, 0, 0.2995], ["O", "8g", 0, 0.5, 0.1016]]}}, "values": {"formation_energy_eV_per_atom": -3.394, "energy_above_hull_meV_per_atom": 21, "cohesive_energy_eV_per_atom": 6.33, "band_gap_eV": 2.26, "gap_is_direct": false, "least_direct_gap_eV": 2.66, "density_g_per_cm3": 4.25, "volume_Å3_per_atom": 12.22, "magnetic_order": "none", "dimensions_of_bonding": 3, "is_polar": false, "nearest_neighbours_Å": {"Ti–O": 1.91, "Ca–O": 2.24, "Sr–O": 2.74}, "neighbours": {"Sr": "12 O (4 at 2.74 and 8 at 2.77 Å) [SrO₁₂ cuboctahedron]", "Ca": "9 O (1 at 2.24, 4 at 2.54 and 4 at 2.75 Å)", "Ti": "6 O (1 at 1.91, 4 at 1.93 and 1 at 2.01 Å) [TiO₆ octahedron]", "O1": "2 Ti at 2.01 Å (180° apart) and 4 Sr at 2.74 Å", "O2": "1 Ti at 1.91 Å and 5 Ca (1 at 2.24 and 4 at 2.75 Å)", "O3": "2 Ti at 1.93 Å (179° apart), 2 Ca at 2.54 Å and 2 Sr at 2.77 Å"}, "shortest_distances_of_other_pairs_Å": {"Ca–Ti": 3.18, "Sr–Ti": 3.39, "Sr–Ca": 3.63, "Ca–Ca": 3.73, "Sr–Sr": 3.87, "Ti–Ti": 3.87}, "lowest_mixture_of_other_formulas": [{"formula": "Ca2TiO4", "space_group": "Pnma", "share_of_atoms": 0.583, "formation_energy_eV_per_atom": -3.386, "structure_is_by_analogy": true}, {"formula": "SrTiO3", "space_group": "I4/mcm", "share_of_atoms": 0.417, "formation_energy_eV_per_atom": -3.454, "structure_is_from": "the Materials Project"}], "energy_above_that_mixture_meV_per_atom": 21}, "notes_on_the_results": {"notes": ["A learned potential took the relaxation's first steps, and DFT finished it. Its relaxation looked for no distortion of lower symmetry, except any that an order of spins or orbitals brings. A separate calculation of its harmonic phonons, in the same method, gave an imaginary mode. That may mean that the crystal would distort at 0 K. These values are for the structure as given.", "Through its 12 O, Sr shares faces with 4 Sr, 2 Ca and 8 Ti, and corners with 4 Sr and 8 Ca. Through its 9 O, Ca shares faces with 1 Sr, 4 Ca and 4 Ti, edges with 4 Ca, and corners with 4 Sr, 4 Ca and 1 Ti. Through its 6 O, Ti shares faces with 4 Sr and 4 Ca, and corners with 1 Ca and 5 Ti (Ti–O–Ti 179 to 180°).", "No moments survive from a start with parallel spins.", "The band gap is indirect, from the zone-boundary point k = (0.5, 0.5, 0) to Γ. The least direct gap lies at Γ. Here k is in the reciprocal axes of the conventional cell."]}, "run_times": {"relaxation_and_ground_state": ["The learned potential PET-MAD, first guess at the structure, which DFT may not use (12 atoms): 11 s on 4 vCPUs (AMD EPYC).", "r²SCAN single point, 2 runs (12 atoms): 5 s (72 k-points, spin-polarised) and 7 s (256 k-points) on 4 vCPUs.", "r²SCAN relaxation (12 atoms, 72 k-points, 6 steps): 11 s on 4 vCPUs (Intel Xeon 6975P-C).", "r²SCAN single point with band energies, 2 runs (12 atoms, 72 k-points): 8 s (bands at 7 k-points) and 15 s (bands at 60 k-points) on 4 vCPUs (AMD EPYC).", "Together these used 3.8 vCPU-minutes."]}}